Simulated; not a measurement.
{"formula": "Y2OS2", "space_group": "P2_1/c", "property": "point defect", "of": {"defect": "S on O's site"}, "method": {"name": "HSE06 supercell at one k-point, with the atoms held where r²SCAN left them after a search in PBEsol, and corrected for its size", "program": "VASP 6.6.1, with our DFT code for the band gap and the permittivities, and pydefect 0.10.1 for the correction"}, "notes": ["Charges from +2 to −2 were calculated, in a supercell of 60 atoms whose images lie 9.7 Å apart. There, at one mean-value k-point, away from Γ, VASP relaxed 17 defect structures with PBEsol, and then, with r²SCAN, the best at each charge that the defect held. A relaxation stops, often at its first step in the second functional, once it is predicted to gain under 4 meV more in the first or 8 meV in the second, and that gain is counted. One that runs out of steps may have up to 50 meV left. The size correction (after Kumagai and Oba) uses a static permittivity of 15.8 to 17.3 by axis.", "An electron that might trap itself beside it wasn't sought. Only the nearest neighbours are listed, so longer bonds may be left out.", "The remaining notes are on the crystal's structure and ground state.", "The gap in r²SCAN is typically 20 to 30% too narrow, by our tests."], "caution": "Some of these results are doubtful; see the notes after them.", "structure": {"cell": {"a": 8.282, "b": 6.89, "c": 6.866, "beta": 99.48}, "sites": [["Y", "4e", 0.0757, 0.1444, 0.3217], ["Y", "4e", 0.3612, 0.5541, 0.2497], ["O", "4e", 0.1166, 0.0872, 0.6494], ["S", "4e", 0.1801, 0.6335, 0.5758], ["S", "4e", 0.4241, 0.2234, 0.4694]], "relaxed_in": "r²SCAN", "starting_structure": "a measured one from the Crystallography Open Database"}, "values": {"host_band_gap_eV": 3.58, "stable_charges": [2, 0], "transition_levels": [{"charges": "+2/0", "above_valence_band_eV": 0.74, "below_conduction_band_eV": 2.84}]}, "ground_state": {"method": "r²SCAN", "program": "our DFT code", "energy_above_hull_meV_per_atom": 11, "magnetic_order": "none"}, "notes_on_the_results": {"notes": ["VASP then ran HSE06 on four of the defect's structures and on the perfect cell, with the atoms held. Those are the states that were stable in r²SCAN or might become so, and the hybrid hasn't tested any other charge. The valence-band top is the perfect cell's highest level, moved by r²SCAN's step from its k-point to the true top, and the gap of 3.6 eV is HSE06's by our DFT code.", "As the Fermi level rises through the gap, the defect's charge goes from +2 to 0. (+2/0) lies 0.74 eV above the valence-band top and 2.84 eV below the conduction-band bottom. It takes more than one electron at once (negative U), and there the charge +1 lies 0.35 eV higher. No negative state was found to be stable in the gap.", "Counting from the valence-band top, the study from r²SCAN's energies, in the same gap, has (+2/0) at 0.71 eV.", "At a charge of 0, it has 4 Y at 2.51 to 2.58 Å and 1 O at 3.03 Å, where O had 4 Y at 2.25 to 2.29 Å and 1 O at 2.84 Å. At a charge of +2, it has 1 S at 2.08 Å, where O had 4 Y at 2.25 to 2.29 Å (of which 4 Y are now 2.57 to 3.58 Å away), and lies 1.2 Å off the site, and one Y atom has moved 0.7 Å away from the defect's site.", "HSE06 often makes so wide a gap too narrow, by a few tenths of an eV or, in the widest, by over 2 eV, so levels may lie further from one edge or both than is given, and one just inside the true gap may be missed."], "on_the_method": {"known_error": "This sort of defect wasn't checked systematically, but donors' levels deeper than 0.1 eV were 0.3 eV from measured ones on average, and anion vacancies' 0.5 eV."}}, "run_times": {"this_property": ["Our DFT code, r²SCAN single point (20 atoms, 24 k-points): 11 s on 4 vCPUs (AMD EPYC).", "Our DFT code, HSE06 single point with band energies (20 atoms, 24 k-points, bands at 1 k-point): 1.8 min on 16 vCPUs (AMD EPYC).", "Our DFT code, r²SCAN single point with band energies (20 atoms, 54 k-points, bands at 4 k-points): 18 s on 4 vCPUs (AMD EPYC).", "Our DFT code, r²SCAN DFPT Γ-point phonons, permittivity and Born charges with their ground state (20 atoms, 24 k-points, further k-points of its own for the field's response): 55 s on 16 vCPUs (AMD EPYC).", "pydefect, finite-size charge corrections, 25 runs: 2 to 9 s each on 4 vCPUs (AMD EPYC), summing to 84 s.", "Its runs, timed or not, include those on the perfect crystal, and the semilocal search for the defect's structures."]}}